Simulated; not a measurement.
{"property": "migration barrier of a dopant or an impurity", "host": "InGaZnO4", "host_structure": "ordered crystalline", "guest": "V", "defect": "interstitial V", "charge": 4, "unpaired_electrons": 1, "choice_of_charge": "A rough first look in r²SCAN tried the charges +5, +4, +3 and +2. This one was taken as the lowest of those over part of the gap. It needn't be the stable one at a given Fermi level.", "definition": "The highest point of the lowest path that was found on which the guest can travel without end in at least one direction, counted from the defect's lowest form (a form is a relaxed local minimum), at a fixed charge and spin. As for diffusion in equilibrium, the path needn't pass through that form, though a guest that starts there has to get out of it first. The guest may take a host atom's site while that atom stays beside it (within 3.3 Å for the lowest form, unless the path has a lower one, and about 4.6 Å on the way, or 0.3 Å more in the larger cell). It leaves out the energy to form the defect, and any trapping at others.", "method": "Plane-wave PAW DFT in our DFT code, on the host's r²SCAN lattice, with the supercell fixed and all atoms free. Forms were relaxed from many starts and joined by climbing-image elastic bands, in r²SCAN at 420 eV, in 84 sites with one mean-value k-point. The search then went on from its low forms and hops in 252 sites with one mean-value k-point. In all it took 224 relaxations and 184 bands in r²SCAN. r²SCAN's barrier is from single points on the deciding structures, at 520 eV with 2×2×2 k-points. HSE06's adds to each of those the change from r²SCAN to HSE06 in the 84-site cell, where both relaxed the forms and the bands. HSE06 had no search of its own. The number of unpaired electrons was held, and a path on which it changes could be lower. A charged cell has a uniform background, and no correction, which would nearly cancel in a barrier. There is no zero-point, thermal, spin–orbit or added dispersion term.", "known_errors": "Against measured barriers of interstitials, r²SCAN missed 13 in covalent semiconductors, mostly silicon, by 0.11 eV on average (at worst 0.75 too low); 5 of H, Li and He in TiO₂, SnO₂ and In₂O₃ by 0.42 eV on average (at worst 1.15 too low); and 10 loosely measured ones, most in nitrides, by 0.43 eV on average (at worst 1.15 too low). HSE06 did about as well. None was of a halogen or in HfO₂, ZrO₂ or Al₂O₃, and a measured barrier can include trapping or be along a harder direction. The search can miss a lower form or path. A second one, with other random starts and twice the effort, moved 3 of 97 barriers by over 0.1 eV. VASP, on the same structures, came within 0.02 eV of 18 r²SCAN barriers of closed-shell defects in hosts with a gap, on average, and 0.11 at worst.", "doubts": ["Some of these results are doubtful; see the notes after them."], "migration_barrier_eV": {"r2SCAN": 1.29, "HSE06": 1.15}, "r2SCAN_barrier_is_for_travel": "along [0 1 0]", "directions": {"about": "These are r²SCAN's as relaxed, and those by extent count from form A. Directions and planes are in the conventional cell, and stand for their equivalents, which together may span more dimensions than one path does. All but the lowest had a lighter search, and so are upper bounds.", "r2SCAN_barriers_by_extent_of_travel_eV": {"along [0 1 0]": 1.29}, "if_it_never_rests_on_a_host_site": {"r2SCAN_barrier_eV": 0.66, "from_a_form_whose_r2SCAN_energy_is_eV": 0.63, "which_is": "V between the sites. Nearest to the guest are 1 O at 1.69 Å and 4 O at 1.94 to 1.99 Å."}}, "path": {"about": "Structures and energies here are r²SCAN's as relaxed, before the final single points, and energies count from form A. A letter stands for all of a form's copies by symmetry, and a hop may be taken either way. Up to five of the lowest forms are listed, with those on the path. Other atoms than those named may lie well off their sites.", "forms": {"A": {"r2SCAN_energy_eV": 0.0, "is": "V on a site of Zn, with a displaced Zn atom 2.7 Å from it. Nearest to the guest are 5 O at 1.74 to 2.09 Å."}, "B": {"r2SCAN_energy_eV": 0.1, "is": "V on a site of Zn, with a displaced Zn atom 2.8 Å from it. Nearest to the guest are 2 O at 1.75 Å and 3 O at 1.96 to 2.08 Å."}, "C": {"r2SCAN_energy_eV": 0.22, "is": "V on a site of Ga, with a displaced Ga atom 2.7 Å from it. Nearest to the guest are 5 O at 1.77 to 2.07 Å."}, "D": {"r2SCAN_energy_eV": 0.49, "is": "V on a site of Zn, with a displaced Zn atom 2.6 Å from it. Nearest to the guest are 5 O at 1.78 to 2.08 Å."}, "E": {"r2SCAN_energy_eV": 0.53, "is": "V on a site of Ga, with a displaced Ga atom 3.1 Å from it. Nearest to the guest are 5 O at 1.74 to 2.02 Å."}, "F": {"r2SCAN_energy_eV": 0.63, "is": "V between the sites. Nearest to the guest are 1 O at 1.69 Å and 4 O at 1.94 to 1.99 Å."}, "G": {"r2SCAN_energy_eV": 0.72, "is": "V between the sites. Nearest to the guest are 5 O at 1.77 to 2.12 Å."}, "H": {"r2SCAN_energy_eV": 0.79, "is": "V between the sites. Nearest to the guest are 1 O at 1.68 Å and 4 O at 1.91 to 2.05 Å."}, "I": {"r2SCAN_energy_eV": 0.84, "is": "V between the sites. Nearest to the guest are 4 O at 1.74 to 1.86 Å."}}, "hops": [{"hop": 1, "between": ["F", "H"], "largest_moves": "V by 0.7 Å", "r2SCAN_energies_along_it_eV": [0.63, 0.69, 0.76, 0.79, 0.79]}, {"hop": 2, "between": ["H", "G"], "largest_moves": "V by 0.5 Å and O by 0.5 Å", "r2SCAN_energies_along_it_eV": [0.79, 0.76, 0.89, 0.78, 0.72]}, {"hop": 3, "between": ["I", "G"], "largest_moves": "V by 1.6 Å", "r2SCAN_energies_along_it_eV": [0.84, 0.95, 1.03, 1.29, 1.09, 0.85, 0.72], "is_the_highest": true, "its_moments_or_occupations_change_on_the_way": true}], "a_sequence_of_hops_that_repeats": [1, 2, 3, 3, 2, 1], "at_the_highest_saddle": "Nearest to the guest are 3 O at 1.78 to 1.87 Å and 2 O at 2.16 to 2.18 Å."}, "r2SCAN_as_relaxed_by_sites_in_the_supercell_eV": {"84": 1.18, "252": 1.29, "84, for the larger cell's form and saddle": 1.12}, "structures": {"about": "The cells are the host's r²SCAN ones. The atoms are those within 4.5 Å of the guest, in Å from it, as r²SCAN relaxed them. The saddle needn't lie beside the lowest form.", "space_group": "P2/m (10)", "conventional_cell_ang": [[5.758, 0.0, 0.0], [0.0, 3.296, 0.0], [-2.003, 0.0, 8.598]], "supercell_ang": [[7.76, 9.887, -8.598], [7.76, -9.887, -8.598], [-9.513, 9.887, -8.598]], "lowest_form": ["V 0.00 0.00 0.00", "O -0.99 1.43 0.03", "O 1.81 -0.10 0.10", "O -1.01 -1.59 0.18", "O 0.00 -0.15 -1.94", "O -0.13 -0.07 2.08", "Zn -1.02 -1.83 -1.75", "Zn 1.90 -0.10 2.57", "Ga -1.03 1.57 2.60", "Ga -1.03 -1.76 2.52", "Zn 0.01 3.27 -0.14", "Ga 2.90 1.60 -0.05", "Ga -2.96 1.54 -0.06", "Ga 2.89 -1.81 -0.05", "Ga -3.06 -1.75 0.09", "Zn 0.07 -3.59 0.00", "In -0.97 1.55 -3.11", "In 1.95 -0.11 -3.11", "O 1.95 3.21 0.15", "O -2.78 1.53 2.01", "O 2.84 1.52 -1.96", "O -0.14 3.13 2.12", "O 0.01 3.16 -2.10", "O -2.88 1.50 -1.98", "O 2.86 1.51 2.03", "O 2.84 -1.75 -1.96", "O -3.87 -0.08 0.19", "O 2.85 -1.72 2.02", "O -2.93 -1.76 -1.89", "O -2.85 -1.75 2.07", "O 1.98 -3.44 0.14", "O 0.00 -3.40 -2.06", "O -0.15 -3.37 2.13", "Zn 1.85 3.18 2.49"], "highest_saddle": ["V 0.00 0.00 0.00", "O -1.47 -0.97 0.22", "O 1.60 0.76 0.18", "O -0.20 0.51 -1.79", "O -1.09 1.83 0.38", "O 1.08 -1.89 -0.02", "O 0.43 -0.75 2.18", "In -0.64 1.05 2.37", "Zn -1.51 -1.11 -1.99", "Ga 1.69 0.72 -2.10", "In -0.48 -2.63 1.41", "In 2.51 -0.94 1.42", "Zn -1.32 2.27 -1.69", "O 2.51 -0.92 -2.10", "Ga 1.46 -2.50 -1.86", "O -0.39 -2.65 -2.20", "O 0.70 2.59 2.49", "O -2.65 0.67 2.55", "In 2.53 2.41 1.37", "In -3.41 -0.98 1.32", "O 2.48 2.36 -1.99", "O -3.40 -0.98 -1.95", "In -0.35 4.00 1.24", "O 3.40 0.72 2.44", "O -2.38 -2.56 2.42", "O 1.55 3.96 0.17", "In -3.37 2.29 1.25", "O 1.45 0.71 -4.00", "O -4.27 0.66 0.18", "O -1.25 -0.92 -4.05", "O -0.34 3.91 -1.98", "O -3.27 2.30 -1.86", "O 4.33 -0.97 0.30", "O -1.39 -4.22 0.31"]}, "notes_on_the_results": {"doubts": ["In r²SCAN a form with the displaced host atom further from the guest, or the host further rearranged, lies up to 0.4 eV below the lowest compact form. It isn't the zero here, so the barrier may be too low by that much, or the defect may break up before it travels."]}, "warnings_in_any_run_including_those_set_aside": {"cutoff_below_recommended": "The cutoff of 420 eV is below the recommended 500 eV.", "changed_orbitals": "An atom's p, d or f electrons moved to other orbitals or atoms between two SCF runs.", "changed_spin": "The magnetic moment of an atom or the cell changed by 0.4 Bohr magnetons between two SCF runs.", "lost_moment": "An atom or the cell lost its initial magnetic moment.", "neb_electronic_states": "The barrier may be based on energies from two different electronic states.", "neb_end_point": "The last end point is at least 0.044 eV higher than another geometry on the same side of the energy maximum, so the barrier from this end point is underestimated.", "barrier_in_doubt": "The path is highest at an end point, so it has no barrier, to the accuracy of force_tolerance."}, "run_times": ["a first look at one charge, with several r²SCAN relaxations side by side, in our DFT code (85 atoms): 529 s on 16 vCPUs (AMD EPYC).", "a stretch of the search, which is many r²SCAN relaxations and elastic bands, in our DFT code, 8 runs (85 atoms): 6,103 to 6,487 s each on 16 vCPUs (AMD EPYC).", "r²SCAN single point, in our DFT code, 2 runs (85 atoms): 25 to 29 s each on 16 vCPUs (AMD EPYC).", "a stretch of the search, which is many r²SCAN relaxations and elastic bands, in our DFT code, 6 runs (253 atoms): 1,121 to 7,791 s each on 32 vCPUs (AMD EPYC).", "r²SCAN single point, at the higher cutoff and on the finer mesh, in our DFT code, 3 runs (253 atoms): 639 to 759 s each on 16 vCPUs (AMD EPYC).", "relaxations in r²SCAN and then in HSE06, in our DFT code, 2 runs (85 atoms): 229 to 298 s each on 16 vCPUs (AMD EPYC).", "elastic bands in r²SCAN and then in HSE06, with their ends' relaxations, in our DFT code (85 atoms): 1,808 s on 16 vCPUs (AMD EPYC).", "HSE06 single point, in our DFT code (85 atoms): 257 s on 16 vCPUs (Intel Xeon)."]}